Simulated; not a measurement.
{"formula": "Ti2GeSi", "space_group": "P2_1/m", "property": "electric field gradients and quadrupole couplings", "method": {"name": "r²SCAN", "program": "dft", "known_error": "In our tests on 74 crystals, 83 quadrupole couplings of various elements lay typically 10% from the measured ones, and within 25% four times in five, though small ones can be far off."}, "notes": ["The gradients are for atoms at rest. Vzz is the tensor's principal value of largest size. A coupling is the size of eQVzz/h, for the isotope's tabulated quadrupole moment Q (Stone, IAEA, INDC(NDS)-0833, 2021). A site's number counts its element's sites in the structure's order."], "caution": "Some of these results are doubtful; see the notes after them.", "structure": {"cell": {"a": 5.04, "b": 3.675, "c": 6.623, "beta": 90.23}, "sites": [["Ti", "2e", 0.126, 0.25, 0.1672], ["Ti", "2e", 0.3637, 0.25, 0.6872], ["Ge", "2e", 0.8379, 0.25, 0.5505], ["Si", "2e", 0.6421, 0.25, 0.043]], "relaxed_in": "r²SCAN", "starting_structure": "an ordered model of a disordered alloy, made by putting other elements into a structure from the Materials Project or the Crystallography Open Database and relaxing it with the learned potential PET-OMat"}, "values": {"sites": {"Ti1": {"Vzz_1e21_V_per_m2": -1.19, "asymmetry": 0.14, "Vzz_axis": "towards a neighbouring Si", "isotope": "49Ti", "quadrupole_coupling_size_MHz": 7.13, "highest_NQR_line_MHz": 1.53}, "Ti2": {"Vzz_1e21_V_per_m2": 0.47, "asymmetry": 0.68, "Vzz_axis": "along b", "isotope": "49Ti", "quadrupole_coupling_size_MHz": 2.8, "highest_NQR_line_MHz": 0.57}, "Ge": {"Vzz_1e21_V_per_m2": -5.39, "asymmetry": 0.98, "isotope": "73Ge", "quadrupole_coupling_size_MHz": 25.5, "highest_NQR_line_MHz": 3.9}, "Si": {"Vzz_1e21_V_per_m2": -1.31, "asymmetry": 0.22}}}, "ground_state": {"method": "r²SCAN", "program": "dft", "energy_above_hull_meV_per_atom": 15, "magnetic_order": "none"}, "notes_on_the_results": {"notes": ["At Ge and Si, a coarser mesh of k-points may change the gradient by up to a quarter, or by 0.04 × 10²¹ V/m² where it is small.", "Where the asymmetry is near 1, Vzz's sign and axis say little."]}, "run_times": {"this_property": ["r²SCAN single point with electric field gradients, 2 runs (8 atoms): 11 s (1,512 k-points) and 22 s (3,168 k-points) on 16 vCPUs (AMD EPYC)."]}}